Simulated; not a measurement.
{"material": "InP₃ on 4H-SiC(000-1)", "family": "contacts to silicon carbide", "design": {"semiconductor": "4H-SiC", "face": "(000-1)", "contact": "InP3"}, "name": "InP₃ on 4H-SiC(000-1)", "semiconductor": "4H-SiC", "semiconductor_face": "(000-1)", "contact": "InP3", "contact_structure": "relaxed from COD 1536650", "contact_space_group": "R-3m", "spin": "none, so any magnetic order is left out", "terminating_element": null, "segregated_element": null, "method": "Periodic cells of alternating semiconductor and contact, each with two interfaces and its own orientation of the contact, which takes the strain. The learned potential PET-MAD chose each cell's endings and arrangement. Our DFT code then relaxed all but the semiconductor's middle in r²SCAN (PAW, 480 eV). A barrier joins r²SCAN's Fermi level to the bulk's HSE06 band edges through the electrostatic potential in that middle, with spin–orbit coupling in the valence edge. It is the named face's, and the interface energy is the mean of that face's and the opposite one's. The interface energy is against the bulk semiconductor and the strained contact, whose strain energy is the learned potential's, at the chemical potentials given, which are in the middle of any range that is left free, and against the pure element for any added atoms. That with no reservoir has each cell at the potentials that favour it least, of those that the two crystals allow. A relaxation has settled once its forces are under 0.12 eV/Å and the next step promises under 0.03 eV, or once they are under 0.35 eV/Å and two steps have gained under 0.03 eV.", "check_against_measurements": {"summary": "This method failed its comparison with measurements on such contacts. Against 8 published barriers of cleanly laid or reacted contacts on bare 6H-SiC, it was 0.39 eV off (root mean square), and 0.18 eV too high on average. Seven more, on oxygen-covered 3C-SiC, were 0.71 eV too low. Over all 15, the difference between two contacts was 0.51 eV off, which is worse than the 0.41 eV of predicting none, and had the right sign in only 12 of 23 pairs that differ by 0.2 eV or more. Most compounds, and interface energies, are unchecked. The calculated gaps are 0.11 to 0.14 eV under the measured ones in Hara's thesis (Kyoto University). So these values are this method's, and aren't known to be a real contact's.", "properties": {}}, "notes": ["on this polar face the barrier is rough, as the potential's slope in the semiconductor's middle is followed in a straight line to the face", "every interface is clean and at 0 K; the search lets the outer 3 to 4 Å of each crystal mix, which for a reactive metal can take up most or all of the contact, as that may be only 11 Å thick", "the search is short and can miss the lowest arrangement, and the barriers have no image lowering or band bending", "the k-mesh is shifted to leave out the zone's centre, so states at a band's very edge aren't sampled; a negative barrier means that the Fermi level lies in the band, and its size is rough", "VASP supplied the band edges' small steps from the k-mesh to the true extrema, and the spin–orbit shift", "the search could add or remove outer atoms, so the element that meets the contact needn't be the one that usually ends this face"], "electron_barrier_eV": 1.21, "hole_barrier_eV": 1.93, "hse06_band_gap_eV": 3.14, "interface_energy_J_per_m2": 1.58, "interface_energy_with_no_reservoir_J_per_m2": 1.62, "values_are": "means over the cells", "cells_without_a_result": 0, "barrier_standard_error_eV": 0.19, "barrier_standard_error_is": "from the 0.27 eV by which such a contact's cells usually scatter", "chemical_potentials_against_the_elements_eV": {"Si": -0.36, "C": -0.36, "In": -0.29, "P": -0.1}, "cells": [{"contact_face": "(11-23)", "contact_strains_percent": [3.6, -3.0], "area_angstrom2": 65.5, "formula": "C72In11P36Si72", "electron_barrier_eV": 1.08, "hole_barrier_eV": 2.06, "interface_energy_J_per_m2": 1.55, "rough_electron_barrier_at_the_opposite_face_eV": 0.79, "k_mesh": [6, 2, 1], "largest_force_eV_per_angstrom": 0.121, "relaxation_settled": true, "thickest_mixed_layer_angstrom": 0.0, "contact_atoms": 47, "contact_atoms_over_3.6_angstrom_from_the_semiconductors": 31, "structure_from_the_learned_potential": {"lattice_angstrom": [[4.614, 2.664, 0.0], [-6.152, 10.655, 0.0], [-0.675, 1.984, 38.075]], "species": ["In", "P", "P", "P", "In", "P", "In", "P", "P", "P", "P", "P", "P", "P", "Si", "Si", "Si", "Si", "Si", "Si", "Si", "Si", "C", "C", "C", "C", "C", "C", "C", "C", "Si", "Si", "Si", "Si", "Si", "Si", "Si", "Si", "C", "C", "C", "C", "C", "C", "C", "C", "Si", "Si", "Si", "Si", "Si", "Si", "Si", "Si", "C", "C", "C", "C", "C", "C", "C", "C", "Si", "Si", "Si", "Si", "Si", "Si", "Si", "Si", "C", "C", "C", "C", "C", "C", "C", "C", "Si", "Si", "Si", "Si", "Si", "Si", "Si", "Si", "C", "C", "C", "C", "C", "C", "C", "C", "Si", "Si", "Si", "Si", "Si", "Si", "Si", "Si", "C", "C", "C", "C", "C", "C", "C", "C", "Si", "Si", "Si", "Si", "Si", "Si", "Si", "Si", "C", "C", "C", "C", "C", "C", "C", "C", "Si", "Si", "Si", "Si", "Si", "Si", "Si", "Si", "C", "C", "C", "C", "C", "C", "C", "C", "Si", "Si", "Si", "Si", "Si", "Si", "Si", "Si", "C", "C", "C", "C", "C", "C", "C", "C", "P", "P", "P", "P", "P", "P", "P", "In", "In", "In", "P", "P", "P", "P", "P", "In", "P", "P", "In", "P", "P", "P", "P", "In", "P", "P", "In", "P", "P", "P", "P", "In", "P"], "cartesian_positions_angstrom": [[-2.332, 5.937, -15.764], [-4.049, 11.726, -16.054], [-5.851, 10.476, -15.82], [-4.847, 8.667, -14.957], [-2.343, 9.838, -14.484], [-0.603, 6.545, -13.855], [3.969, 3.778, -13.622], [1.796, 2.397, -12.717], [-0.058, 4.773, -12.694], [-1.726, 3.285, -12.706], [-1.907, 7.83, -12.633], [-3.504, 11.028, -12.484], [-5.409, 9.955, -12.376], [-3.762, 6.72, -12.3], [-1.535, 2.718, -10.489], [-0.014, 5.314, -10.448], [-4.577, 7.937, -10.42], [1.577, 2.652, -10.431], [1.475, 8.095, -10.415], [-1.532, 7.995, -10.337], [-6.063, 10.621, -10.334], [-3.07, 10.691, -10.293], [1.511, 6.258, -9.871], [3.118, 3.576, -9.863], [0.022, 3.547, -9.82], [-1.542, 6.208, -9.799], [-3.08, 8.886, -9.782], [-1.505, 11.507, -9.723], [-0.044, 8.871, -9.665], [1.56, 0.921, -9.69], [1.526, 6.228, -7.925], [3.093, 3.567, -7.915], [0.007, 3.55, -7.908], [-1.54, 6.211, -7.88], [-3.08, 8.88, -7.854], [-1.524, 11.53, -7.837], [-0.02, 8.873, -7.812], [1.547, 0.906, -7.827], [1.546, 4.448, -7.304], [-1.541, 4.433, -7.29], [-3.077, 7.101, -7.249], [3.094, 1.796, -7.252], [-0.004, 7.088, -7.248], [-0.002, 1.789, -7.255], [-4.608, 9.771, -7.233], [-1.552, 9.763, -7.21], [-3.07, 12.445, -5.35], [-0.002, 1.785, -5.355], [-1.544, 9.766, -5.327], [-4.612, 9.77, -5.338], [0.002, 7.093, -5.35], [-3.074, 7.101, -5.344], [1.542, 4.444, -5.377], [-1.538, 4.436, -5.37], [-1.539, 11.547, -4.718], [1.54, 0.896, -4.726], [0.001, 8.873, -4.722], [-3.08, 8.875, -4.714], [1.543, 6.213, -4.731], [-1.538, 6.209, -4.727], [3.076, 3.561, -4.727], [0.004, 3.559, -4.735], [-1.538, 11.543, -2.832], [1.538, 0.888, -2.832], [0.0, 8.879, -2.832], [-3.076, 8.879, -2.832], [1.538, 6.215, -2.832], [-1.538, 6.215, -2.832], [3.076, 3.552, -2.832], [0.0, 3.552, -2.832], [0.0, 10.655, -2.209], [-3.076, 10.655, -2.209], [-3.076, 5.327, -2.209], [-1.538, 7.991, -2.209], [-1.538, 2.664, -2.209], [0.0, 5.327, -2.209], [0.0, 0.0, -2.209], [1.538, 2.664, -2.209], [0.0, 10.655, -0.315], [-3.076, 10.655, -0.315], [-3.076, 5.327, -0.315], [-1.538, 7.991, -0.315], [-1.538, 2.664, -0.315], [0.0, 5.327, -0.315], [0.0, 0.0, -0.315], [1.538, 2.664, -0.315], [-1.538, 11.543, 0.315], [1.538, 0.888, 0.315], [0.0, 8.879, 0.315], [-3.076, 8.879, 0.315], [1.538, 6.215, 0.315], [-1.538, 6.215, 0.315], [3.076, 3.552, 0.315], [0.0, 3.552, 0.315], [-1.538, 11.543, 2.203], [1.538, 0.888, 2.203], [0.0, 8.879, 2.203], [-3.076, 8.879, 2.203], [1.538, 6.215, 2.203], [-1.538, 6.215, 2.203], [3.076, 3.552, 2.203], [0.0, 3.552, 2.203], [-3.076, 12.431, 2.826], [0.0, 1.776, 2.826], [-1.538, 9.767, 2.826], [-4.614, 9.767, 2.826], [0.0, 7.103, 2.826], [-3.076, 7.103, 2.826], [1.538, 4.44, 2.826], [-1.538, 4.44, 2.826], [-3.074, 12.431, 4.716], [-0.004, 1.779, 4.715], [-1.537, 9.766, 4.718], [-4.613, 9.765, 4.712], [-0.004, 7.101, 4.724], [-3.079, 7.099, 4.721], [1.535, 4.441, 4.721], [-1.538, 4.441, 4.725], [-1.533, 11.545, 5.347], [1.533, 0.887, 5.337], [-0.006, 8.878, 5.361], [-3.075, 8.873, 5.348], [1.535, 6.214, 5.358], [-1.541, 6.217, 5.364], [3.077, 3.55, 5.35], [-0.001, 3.552, 5.358], [-0.004, 3.559, 7.242], [1.526, 0.886, 7.208], [-1.536, 6.216, 7.253], [-0.004, 8.88, 7.246], [1.534, 6.21, 7.249], [-3.073, 8.866, 7.228], [3.078, 3.551, 7.232], [-1.531, 11.55, 7.221], [1.534, 7.993, 7.853], [1.539, 2.652, 7.847], [-3.076, 10.655, 7.791], [-0.01, 5.329, 7.905], [-1.528, 2.658, 7.868], [-4.619, 7.997, 7.883], [-1.536, 7.994, 7.91], [-6.155, 10.654, 7.888], [1.528, 7.948, 9.727], [-3.078, 10.645, 9.629], [1.538, 2.642, 9.712], [0.026, 5.338, 9.83], [3.066, 5.342, 9.757], [-4.616, 7.993, 9.779], [-1.539, 7.997, 9.818], [-0.021, 0.0, 9.792], [1.556, 6.221, 10.363], [0.044, 3.532, 10.393], [-1.586, 6.214, 10.435], [1.572, 0.852, 10.349], [-3.082, 8.926, 10.377], [3.038, 3.552, 10.395], [0.023, 8.877, 10.421], [-1.585, 11.52, 10.374], [-2.03, 6.065, 12.231], [-1.969, 11.301, 12.176], [2.676, 3.589, 12.214], [0.396, 9.178, 12.222], [0.454, 3.516, 12.208], [-4.246, 11.313, 12.174], [-3.13, 9.32, 12.191], [2.192, 6.15, 12.603], [-0.985, 7.708, 13.951], [-1.549, 12.888, 14.646], [2.193, 6.248, 15.182], [-3.338, 10.648, 15.162], [0.091, 5.593, 15.262], [3.332, 4.482, 15.807], [-2.358, 8.793, 15.924], [1.112, 3.057, 16.386], [-4.148, 7.515, 16.186], [-3.888, 11.442, 17.137], [1.58, 8.117, 17.512], [-5.719, 10.284, 17.494], [-0.41, 6.243, 17.317], [-4.722, 8.415, 18.133], [0.333, 4.504, 18.47], [-2.188, 9.52, 18.781], [-1.538, 3.389, 18.897], [-1.364, 7.488, 20.307], [-0.475, 1.021, 19.579], [-3.129, 6.104, 20.168], [2.084, 2.085, 20.15], [-2.117, 4.28, 20.881], [-3.079, 10.919, 20.924], [0.397, 5.36, 21.008], [-4.802, 9.592, 21.304]]}, "structure_relaxed_in_r2scan": {"lattice_angstrom": [[4.614, 2.664, 0.0], [-6.152, 10.655, 0.0], [-0.669, 2.077, 38.184]], "species": ["In", "P", "P", "P", "In", "P", "In", "P", "P", "P", "P", "P", "P", "P", "Si", "Si", "Si", "Si", "Si", "Si", "Si", "Si", "C", "C", "C", "C", "C", "C", "C", "C", "Si", "Si", "Si", "Si", "Si", "Si", "Si", "Si", "C", "C", "C", "C", "C", "C", "C", "C", "Si", "Si", "Si", "Si", "Si", "Si", "Si", "Si", "C", "C", "C", "C", "C", "C", "C", "C", "Si", "Si", "Si", "Si", "Si", "Si", "Si", "Si", "C", "C", "C", "C", "C", "C", "C", "C", "Si", "Si", "Si", "Si", "Si", "Si", "Si", "Si", "C", "C", "C", "C", "C", "C", "C", "C", "Si", "Si", "Si", "Si", "Si", "Si", "Si", "Si", "C", "C", "C", "C", "C", "C", "C", "C", "Si", "Si", "Si", "Si", "Si", "Si", "Si", "Si", "C", "C", "C", "C", "C", "C", "C", "C", "Si", "Si", "Si", "Si", "Si", "Si", "Si", "Si", "C", "C", "C", "C", "C", "C", "C", "C", "Si", "Si", "Si", "Si", "Si", "Si", "Si", "Si", "C", "C", "C", "C", "C", "C", "C", "C", "P", "P", "P", "P", "P", "P", "P", "In", "In", "In", "P", "P", "P", "P", "P", "In", "P", "P", "In", "P", "P", "P", "P", "In", "P", "P", "In", "P", "P", "P", "P", "In", "P"], "cartesian_positions_angstrom": [[-2.299, 5.954, -15.826], [-4.052, 11.717, -16.096], [-5.874, 10.505, -15.812], [-4.872, 8.659, -14.967], [-2.393, 9.874, -14.559], [-0.586, 6.517, -13.864], [3.986, 3.742, -13.612], [1.812, 2.396, -12.718], [-0.053, 4.742, -12.677], [-1.73, 3.273, -12.702], [-1.902, 7.826, -12.666], [-3.522, 11.014, -12.48], [-5.365, 9.882, -12.339], [-3.728, 6.686, -12.31], [-1.535, 2.713, -10.482], [-0.011, 5.31, -10.441], [-4.578, 7.955, -10.454], [1.577, 2.646, -10.43], [1.483, 8.098, -10.411], [-1.532, 7.998, -10.356], [-6.059, 10.611, -10.325], [-3.064, 10.688, -10.289], [1.516, 6.256, -9.855], [3.114, 3.57, -9.852], [0.023, 3.544, -9.803], [-1.537, 6.214, -9.786], [-3.075, 8.886, -9.776], [-1.512, 11.503, -9.698], [-0.048, 8.878, -9.67], [1.562, 0.917, -9.679], [1.527, 6.23, -7.922], [3.095, 3.562, -7.914], [0.008, 3.545, -7.904], [-1.538, 6.211, -7.884], [-3.082, 8.876, -7.863], [-1.528, 11.522, -7.832], [-0.025, 8.869, -7.826], [1.546, 0.905, -7.825], [1.546, 4.447, -7.296], [-1.538, 4.432, -7.279], [-3.08, 7.096, -7.248], [3.092, 1.794, -7.239], [-0.002, 7.088, -7.24], [-0.002, 1.785, -7.242], [-4.611, 9.769, -7.227], [-1.551, 9.756, -7.204], [-3.069, 12.441, -5.348], [-0.001, 1.782, -5.354], [-1.543, 9.762, -5.331], [-4.61, 9.767, -5.341], [0.002, 7.093, -5.352], [-3.072, 7.101, -5.35], [1.543, 4.444, -5.378], [-1.538, 4.437, -5.368], [-1.537, 11.543, -4.713], [1.54, 0.893, -4.722], [0.003, 8.873, -4.718], [-3.079, 8.875, -4.709], [1.543, 6.212, -4.728], [-1.537, 6.21, -4.723], [3.076, 3.559, -4.723], [0.005, 3.558, -4.732], [-1.538, 11.543, -2.832], [1.538, 0.888, -2.832], [0.0, 8.879, -2.832], [-3.076, 8.879, -2.832], [1.538, 6.215, -2.832], [-1.538, 6.215, -2.832], [3.076, 3.552, -2.832], [0.0, 3.552, -2.832], [0.0, 10.655, -2.209], [-3.076, 10.655, -2.209], [-3.076, 5.327, -2.209], [-1.538, 7.991, -2.209], [-1.538, 2.664, -2.209], [0.0, 5.327, -2.209], [0.0, 0.0, -2.209], [1.538, 2.664, -2.209], [0.0, 10.655, -0.315], [-3.076, 10.655, -0.315], [-3.076, 5.327, -0.315], [-1.538, 7.991, -0.315], [-1.538, 2.664, -0.315], [0.0, 5.327, -0.315], [0.0, 0.0, -0.315], [1.538, 2.664, -0.315], [-1.538, 11.543, 0.315], [1.538, 0.888, 0.315], [0.0, 8.879, 0.315], [-3.076, 8.879, 0.315], [1.538, 6.215, 0.315], [-1.538, 6.215, 0.315], [3.076, 3.552, 0.315], [0.0, 3.552, 0.315], [-1.538, 11.543, 2.203], [1.538, 0.888, 2.203], [0.0, 8.879, 2.203], [-3.076, 8.879, 2.203], [1.538, 6.215, 2.203], [-1.538, 6.215, 2.203], [3.076, 3.552, 2.203], [0.0, 3.552, 2.203], [-3.076, 12.431, 2.826], [0.0, 1.776, 2.826], [-1.538, 9.767, 2.826], [-4.614, 9.767, 2.826], [0.0, 7.103, 2.826], [-3.076, 7.103, 2.826], [1.538, 4.44, 2.826], [-1.538, 4.44, 2.826], [-3.076, 12.429, 4.722], [-0.001, 1.779, 4.719], [-1.535, 9.762, 4.722], [-4.61, 9.762, 4.716], [0.004, 7.1, 4.727], [-3.071, 7.096, 4.722], [1.539, 4.439, 4.726], [-1.535, 4.438, 4.727], [-1.531, 11.543, 5.343], [1.532, 0.883, 5.339], [0.001, 8.878, 5.352], [-3.073, 8.868, 5.348], [1.542, 6.211, 5.358], [-1.533, 6.215, 5.357], [3.081, 3.548, 5.354], [0.003, 3.552, 5.354], [-0.001, 3.558, 7.248], [1.527, 0.887, 7.22], [-1.528, 6.218, 7.254], [0.001, 8.88, 7.246], [1.539, 6.211, 7.259], [-3.068, 8.867, 7.235], [3.081, 3.551, 7.248], [-1.53, 11.548, 7.227], [1.541, 7.999, 7.848], [1.54, 2.653, 7.851], [-3.075, 10.654, 7.787], [-0.005, 5.328, 7.89], [-1.522, 2.659, 7.874], [-4.615, 7.995, 7.874], [-1.53, 7.995, 7.901], [-6.151, 10.651, 7.888], [1.536, 7.956, 9.734], [-3.081, 10.641, 9.634], [1.546, 2.651, 9.736], [0.029, 5.345, 9.817], [3.079, 5.345, 9.783], [-4.624, 7.984, 9.778], [-1.531, 7.993, 9.824], [-0.014, -0.01, 9.804], [1.557, 6.225, 10.344], [0.052, 3.555, 10.411], [-1.574, 6.213, 10.425], [1.575, 0.849, 10.354], [-3.088, 8.914, 10.362], [3.056, 3.549, 10.401], [0.03, 8.874, 10.429], [-1.59, 11.508, 10.38], [-1.986, 6.017, 12.23], [-1.962, 11.27, 12.183], [2.701, 3.552, 12.234], [0.422, 9.159, 12.242], [0.446, 3.641, 12.246], [-4.239, 11.288, 12.168], [-3.123, 9.287, 12.175], [2.018, 6.107, 12.589], [-1.009, 7.689, 13.971], [-1.55, 12.858, 14.763], [2.15, 6.291, 15.17], [-3.339, 10.649, 15.196], [0.055, 5.616, 15.324], [3.307, 4.551, 15.846], [-2.337, 8.802, 15.95], [1.105, 3.067, 16.407], [-4.146, 7.529, 16.25], [-3.88, 11.484, 17.182], [1.536, 8.127, 17.512], [-5.713, 10.329, 17.573], [-0.441, 6.219, 17.387], [-4.731, 8.445, 18.186], [0.309, 4.461, 18.507], [-2.207, 9.568, 18.822], [-1.548, 3.292, 18.904], [-1.424, 7.502, 20.375], [-0.441, 1.008, 19.653], [-3.178, 6.08, 20.166], [2.094, 2.143, 20.232], [-2.171, 4.245, 20.843], [-3.084, 10.969, 21.006], [0.333, 5.38, 21.015], [-4.837, 9.682, 21.395]]}}, {"contact_face": "(21-31)", "contact_strains_percent": [2.1, -6.3], "area_angstrom2": 65.5, "formula": "C72In12P32Si72", "electron_barrier_eV": 1.34, "hole_barrier_eV": 1.79, "interface_energy_J_per_m2": 1.62, "rough_electron_barrier_at_the_opposite_face_eV": 1.38, "k_mesh": [6, 2, 1], "largest_force_eV_per_angstrom": 0.097, "relaxation_settled": true, "thickest_mixed_layer_angstrom": 0.0, "contact_atoms": 44, "contact_atoms_over_3.6_angstrom_from_the_semiconductors": 26, "structure_from_the_learned_potential": {"lattice_angstrom": [[4.614, 2.664, 0.0], [-6.152, 10.655, 0.0], [0.563, 2.717, 36.986]], "species": ["P", "P", "P", "In", "In", "In", "P", "P", "P", "P", "P", "P", "Si", "Si", "Si", "Si", "Si", "Si", "Si", "Si", "C", "C", "C", "C", "C", "C", "C", "C", "Si", "Si", "Si", "Si", "Si", "Si", "Si", "Si", "C", "C", "C", "C", "C", "C", "C", "C", "Si", "Si", "Si", "Si", "Si", "Si", "Si", "Si", "C", "C", "C", "C", "C", "C", "C", "C", "Si", "Si", "Si", "Si", "Si", "Si", "Si", "Si", "C", "C", "C", "C", "C", "C", "C", "C", "Si", "Si", "Si", "Si", "Si", "Si", "Si", "Si", "C", "C", "C", "C", "C", "C", "C", "C", "Si", "Si", "Si", "Si", "Si", "Si", "Si", "Si", "C", "C", "C", "C", "C", "C", "C", "C", "Si", "Si", "Si", "Si", "Si", "Si", "Si", "Si", "C", "C", "C", "C", "C", "C", "C", "C", "Si", "Si", "Si", "Si", "Si", "Si", "Si", "Si", "C", "C", "C", "C", "C", "C", "C", "C", "Si", "Si", "Si", "Si", "Si", "Si", "Si", "Si", "C", "C", "C", "C", "C", "C", "C", "C", "P", "P", "P", "P", "P", "In", "In", "In", "P", "P", "P", "P", "In", "P", "P", "In", "P", "P", "In", "P", "P", "In", "P", "P", "P", "P", "In", "P", "P", "In", "P", "P"], "cartesian_positions_angstrom": [[0.955, 3.306, -15.328], [-2.094, 8.543, -15.158], [-4.129, 7.666, -15.131], [3.183, 4.63, -14.71], [-1.157, 7.281, -13.022], [-4.934, 8.702, -12.915], [0.06, 0.459, -12.684], [1.776, 1.896, -12.666], [1.52, 7.905, -12.632], [0.123, 4.974, -12.614], [-3.019, 10.773, -12.586], [-1.619, 3.576, -12.586], [1.565, 2.591, -10.421], [-1.531, 7.981, -10.421], [-0.001, 0.056, -10.402], [-1.563, 2.74, -10.395], [0.015, 5.297, -10.385], [1.52, 8.006, -10.379], [-3.056, 10.651, -10.349], [-4.61, 8.023, -10.384], [3.049, 3.592, -9.836], [-1.53, 6.197, -9.773], [-0.011, 8.901, -9.775], [0.027, 3.512, -9.782], [-1.54, 11.589, -9.764], [-3.055, 8.872, -9.755], [1.515, 6.233, -9.746], [-4.602, 11.517, -9.722], [3.065, 3.564, -7.896], [-1.533, 6.213, -7.878], [-0.004, 8.89, -7.877], [0.008, 3.536, -7.876], [-1.534, 11.563, -7.868], [-3.067, 8.876, -7.866], [1.53, 6.221, -7.859], [-4.612, 11.535, -7.848], [-1.531, 4.434, -7.262], [3.073, 1.792, -7.258], [-1.538, 9.781, -7.256], [-3.072, 7.099, -7.256], [1.534, 4.44, -7.257], [-0.005, 7.113, -7.253], [-0.007, 1.767, -7.254], [-4.605, 9.762, -7.239], [-3.076, 12.438, -5.353], [-0.005, 1.774, -5.352], [-1.537, 9.772, -5.353], [-4.61, 9.764, -5.345], [-0.001, 7.109, -5.352], [-3.073, 7.103, -5.354], [1.536, 4.44, -5.353], [-1.536, 4.44, -5.356], [-1.54, 11.546, -4.723], [1.538, 0.889, -4.726], [0.001, 8.883, -4.724], [-3.072, 8.878, -4.723], [1.538, 6.217, -4.728], [-1.536, 6.215, -4.725], [3.073, 3.554, -4.722], [-0.0, 3.55, -4.726], [-1.538, 11.543, -2.832], [1.538, 0.888, -2.832], [0.0, 8.879, -2.832], [-3.076, 8.879, -2.832], [1.538, 6.215, -2.832], [-1.538, 6.215, -2.832], [3.076, 3.552, -2.832], [0.0, 3.552, -2.832], [0.0, 10.655, -2.209], [-3.076, 10.655, -2.209], [-3.076, 5.327, -2.209], [-1.538, 7.991, -2.209], [-1.538, 2.664, -2.209], [0.0, 5.327, -2.209], [0.0, 0.0, -2.209], [1.538, 2.664, -2.209], [0.0, 10.655, -0.315], [-3.076, 10.655, -0.315], [-3.076, 5.327, -0.315], [-1.538, 7.991, -0.315], [-1.538, 2.664, -0.315], [0.0, 5.327, -0.315], [0.0, 0.0, -0.315], [1.538, 2.664, -0.315], [-1.538, 11.543, 0.315], [1.538, 0.888, 0.315], [0.0, 8.879, 0.315], [-3.076, 8.879, 0.315], [1.538, 6.215, 0.315], [-1.538, 6.215, 0.315], [3.076, 3.552, 0.315], [0.0, 3.552, 0.315], [-1.538, 11.543, 2.203], [1.538, 0.888, 2.203], [0.0, 8.879, 2.203], [-3.076, 8.879, 2.203], [1.538, 6.215, 2.203], [-1.538, 6.215, 2.203], [3.076, 3.552, 2.203], [0.0, 3.552, 2.203], [-3.076, 12.431, 2.826], [0.0, 1.776, 2.826], [-1.538, 9.767, 2.826], [-4.614, 9.767, 2.826], [0.0, 7.103, 2.826], [-3.076, 7.103, 2.826], [1.538, 4.44, 2.826], [-1.538, 4.44, 2.826], [-3.077, 12.432, 4.721], [-0.002, 1.774, 4.722], [-1.537, 9.765, 4.72], [-4.616, 9.768, 4.718], [0.003, 7.102, 4.724], [-3.074, 7.103, 4.719], [1.536, 4.441, 4.724], [-1.538, 4.436, 4.721], [-1.538, 11.54, 5.35], [1.538, 0.888, 5.355], [0.004, 8.88, 5.355], [-3.08, 8.88, 5.35], [1.54, 6.218, 5.365], [-1.538, 6.211, 5.352], [3.071, 3.552, 5.356], [-0.001, 3.548, 5.356], [-1.539, 11.538, 7.232], [-1.536, 6.208, 7.235], [-4.614, 11.54, 7.241], [-3.084, 8.881, 7.232], [-0.003, 3.539, 7.243], [0.007, 8.882, 7.24], [3.066, 3.551, 7.244], [1.548, 6.216, 7.258], [-1.541, 7.991, 7.829], [-1.545, 13.313, 7.843], [0.004, 5.317, 7.859], [1.529, 2.653, 7.885], [-1.532, 2.657, 7.886], [-3.069, 10.654, 7.874], [-0.004, 10.652, 7.879], [-3.073, 5.338, 7.903], [-1.584, 8.01, 9.69], [4.56, 2.672, 9.717], [0.052, 5.335, 9.737], [1.553, 2.666, 9.784], [-3.06, 10.619, 9.77], [-4.6, 8.014, 9.781], [3.063, 5.302, 9.803], [-3.065, 5.308, 9.816], [3.061, 3.53, 10.391], [-1.484, 6.246, 10.357], [-4.63, 11.503, 10.351], [1.553, 6.218, 10.377], [-3.074, 8.867, 10.381], [-0.048, 8.873, 10.386], [-1.529, 11.568, 10.395], [0.004, 3.55, 10.416], [-1.083, 6.483, 12.136], [-4.687, 11.114, 12.125], [-0.48, 8.706, 12.165], [-1.349, 11.863, 12.222], [-0.059, 3.733, 12.262], [2.99, 3.092, 12.741], [1.735, 6.022, 12.678], [-3.187, 8.969, 12.797], [-3.055, 6.23, 13.114], [0.476, 1.933, 13.372], [-3.199, 9.702, 15.392], [3.019, 2.558, 15.398], [-1.086, 11.636, 16.094], [1.827, 5.816, 15.435], [-0.064, 4.822, 15.862], [-2.529, 5.905, 15.563], [-0.188, 9.151, 16.836], [-2.162, 8.27, 16.695], [1.0, 2.489, 17.125], [3.16, 4.404, 16.524], [-0.618, 5.442, 17.978], [1.244, 7.41, 18.433], [-1.927, 12.013, 18.6], [-3.972, 11.173, 18.614], [2.15, 5.044, 19.768], [0.292, 3.93, 19.32], [-2.951, 8.628, 19.427], [-0.895, 10.488, 19.843], [1.622, 1.265, 20.622], [3.731, 3.079, 20.597], [0.351, 7.76, 20.864], [-1.519, 6.784, 20.623]]}, "structure_relaxed_in_r2scan": {"lattice_angstrom": [[4.614, 2.664, 0.0], [-6.152, 10.655, 0.0], [0.482, 2.754, 36.913]], "species": ["P", "P", "P", "In", "In", "In", "P", "P", "P", "P", "P", "P", "Si", "Si", "Si", "Si", "Si", "Si", "Si", "Si", "C", "C", "C", "C", "C", "C", "C", "C", "Si", "Si", "Si", "Si", "Si", "Si", "Si", "Si", "C", "C", "C", "C", "C", "C", "C", "C", "Si", "Si", "Si", "Si", "Si", "Si", "Si", "Si", "C", "C", "C", "C", "C", "C", "C", "C", "Si", "Si", "Si", "Si", "Si", "Si", "Si", "Si", "C", "C", "C", "C", "C", "C", "C", "C", "Si", "Si", "Si", "Si", "Si", "Si", "Si", "Si", "C", "C", "C", "C", "C", "C", "C", "C", "Si", "Si", "Si", "Si", "Si", "Si", "Si", "Si", "C", "C", "C", "C", "C", "C", "C", "C", "Si", "Si", "Si", "Si", "Si", "Si", "Si", "Si", "C", "C", "C", "C", "C", "C", "C", "C", "Si", "Si", "Si", "Si", "Si", "Si", "Si", "Si", "C", "C", "C", "C", "C", "C", "C", "C", "Si", "Si", "Si", "Si", "Si", "Si", "Si", "Si", "C", "C", "C", "C", "C", "C", "C", "C", "P", "P", "P", "P", "P", "In", "In", "In", "P", "P", "P", "P", "In", "P", "P", "In", "P", "P", "In", "P", "P", "In", "P", "P", "P", "P", "In", "P", "P", "In", "P", "P"], "cartesian_positions_angstrom": [[0.954, 3.39, -15.27], [-2.078, 8.5, -15.111], [-4.108, 7.626, -15.084], [3.207, 4.619, -14.629], [-1.156, 7.287, -12.962], [-4.929, 8.679, -12.881], [0.085, 0.469, -12.703], [1.79, 1.858, -12.677], [1.493, 7.923, -12.644], [0.116, 4.976, -12.606], [-2.974, 10.769, -12.611], [-1.631, 3.622, -12.599], [1.557, 2.59, -10.426], [-1.531, 7.984, -10.424], [-0.007, 0.048, -10.402], [-1.568, 2.733, -10.397], [0.011, 5.295, -10.379], [1.519, 8.008, -10.377], [-3.053, 10.646, -10.358], [-4.606, 8.023, -10.39], [3.046, 3.584, -9.832], [-1.532, 6.198, -9.76], [-0.007, 8.901, -9.769], [0.019, 3.511, -9.776], [-1.542, 11.584, -9.757], [-3.055, 8.876, -9.751], [1.514, 6.233, -9.742], [-4.605, 11.514, -9.729], [3.059, 3.563, -7.893], [-1.537, 6.213, -7.874], [-0.004, 8.89, -7.877], [0.004, 3.532, -7.875], [-1.536, 11.561, -7.869], [-3.067, 8.876, -7.868], [1.527, 6.221, -7.86], [-4.614, 11.53, -7.854], [-1.533, 4.431, -7.254], [3.069, 1.789, -7.255], [-1.537, 9.78, -7.248], [-3.073, 7.101, -7.247], [1.53, 4.44, -7.252], [-0.006, 7.111, -7.245], [-0.008, 1.763, -7.252], [-4.607, 9.762, -7.234], [-3.078, 12.437, -5.354], [-0.005, 1.772, -5.353], [-1.537, 9.772, -5.353], [-4.611, 9.765, -5.347], [-0.003, 7.106, -5.352], [-3.075, 7.102, -5.353], [1.535, 4.439, -5.353], [-1.536, 4.436, -5.355], [-1.541, 11.546, -4.721], [1.537, 0.889, -4.723], [-0.0, 8.881, -4.72], [-3.073, 8.879, -4.72], [1.536, 6.215, -4.724], [-1.538, 6.212, -4.722], [3.072, 3.553, -4.72], [-0.0, 3.549, -4.723], [-1.538, 11.543, -2.832], [1.538, 0.888, -2.832], [0.0, 8.879, -2.832], [-3.076, 8.879, -2.832], [1.538, 6.215, -2.832], [-1.538, 6.215, -2.832], [3.076, 3.552, -2.832], [0.0, 3.552, -2.832], [0.0, 10.655, -2.209], [-3.076, 10.655, -2.209], [-3.076, 5.327, -2.209], [-1.538, 7.991, -2.209], [-1.538, 2.664, -2.209], [0.0, 5.327, -2.209], [0.0, 0.0, -2.209], [1.538, 2.664, -2.209], [0.0, 10.655, -0.315], [-3.076, 10.655, -0.315], [-3.076, 5.327, -0.315], [-1.538, 7.991, -0.315], [-1.538, 2.664, -0.315], [0.0, 5.327, -0.315], [0.0, 0.0, -0.315], [1.538, 2.664, -0.315], [-1.538, 11.543, 0.315], [1.538, 0.888, 0.315], [0.0, 8.879, 0.315], [-3.076, 8.879, 0.315], [1.538, 6.215, 0.315], [-1.538, 6.215, 0.315], [3.076, 3.552, 0.315], [0.0, 3.552, 0.315], [-1.538, 11.543, 2.203], [1.538, 0.888, 2.203], [0.0, 8.879, 2.203], [-3.076, 8.879, 2.203], [1.538, 6.215, 2.203], [-1.538, 6.215, 2.203], [3.076, 3.552, 2.203], [0.0, 3.552, 2.203], [-3.076, 12.431, 2.826], [0.0, 1.776, 2.826], [-1.538, 9.767, 2.826], [-4.614, 9.767, 2.826], [0.0, 7.103, 2.826], [-3.076, 7.103, 2.826], [1.538, 4.44, 2.826], [-1.538, 4.44, 2.826], [-3.073, 12.429, 4.721], [0.002, 1.772, 4.723], [-1.532, 9.764, 4.72], [-4.61, 9.765, 4.718], [0.008, 7.1, 4.724], [-3.07, 7.101, 4.719], [1.54, 4.439, 4.724], [-1.533, 4.435, 4.722], [-1.532, 11.538, 5.349], [1.543, 0.885, 5.354], [0.009, 8.877, 5.353], [-3.073, 8.878, 5.348], [1.546, 6.215, 5.363], [-1.532, 6.21, 5.352], [3.075, 3.549, 5.354], [0.005, 3.546, 5.356], [-1.527, 11.535, 7.234], [-1.525, 6.206, 7.239], [-4.605, 11.538, 7.242], [-3.068, 8.876, 7.233], [0.008, 3.535, 7.248], [0.019, 8.879, 7.241], [3.076, 3.548, 7.245], [1.558, 6.212, 7.26], [-1.525, 7.989, 7.837], [-1.536, 13.311, 7.84], [0.015, 5.314, 7.857], [1.542, 2.649, 7.888], [-1.521, 2.653, 7.884], [-3.06, 10.65, 7.864], [0.012, 10.65, 7.874], [-3.061, 5.335, 7.894], [-1.56, 8.002, 9.707], [4.58, 2.661, 9.716], [0.064, 5.32, 9.741], [1.563, 2.658, 9.799], [-3.044, 10.615, 9.762], [-4.58, 8.008, 9.781], [3.081, 5.301, 9.806], [-3.05, 5.296, 9.81], [3.082, 3.524, 10.402], [-1.476, 6.23, 10.354], [-4.611, 11.489, 10.352], [1.564, 6.21, 10.376], [-3.051, 8.863, 10.39], [-0.018, 8.868, 10.39], [-1.514, 11.557, 10.376], [0.021, 3.545, 10.422], [-1.084, 6.42, 12.131], [-4.666, 11.087, 12.124], [-0.402, 8.698, 12.172], [-1.346, 11.827, 12.207], [-0.028, 3.752, 12.283], [3.053, 3.099, 12.724], [1.846, 5.99, 12.666], [-3.127, 9.017, 12.781], [-3.021, 6.267, 13.192], [0.566, 1.931, 13.384], [-3.263, 9.698, 15.384], [2.96, 2.606, 15.382], [-1.193, 11.644, 16.081], [1.795, 5.816, 15.453], [0.011, 4.66, 15.361], [-2.25, 5.855, 15.669], [-0.2, 9.103, 16.667], [-2.22, 8.286, 16.678], [0.868, 2.736, 17.124], [3.144, 4.425, 16.525], [-0.994, 5.601, 18.615], [1.011, 7.426, 18.363], [-2.014, 12.057, 18.586], [-4.093, 11.312, 18.549], [2.05, 5.053, 19.808], [0.169, 3.934, 19.483], [-3.064, 8.662, 19.292], [-0.987, 10.51, 19.791], [1.543, 1.269, 20.619], [3.654, 3.107, 20.592], [0.309, 7.888, 20.83], [-1.544, 6.772, 20.444]]}}], "run_times": ["structure search with the learned potential PET-MAD, 2 runs (188 to 191 atoms): 896 to 919 s each on 16 vCPUs (AMD EPYC).", "r²SCAN relaxation in our DFT code, 2 runs (188 to 191 atoms): 308 to 400 s each on 16 vCPUs (AMD EPYC).", "r²SCAN single point in our DFT code (191 atoms): 304 s on 16 vCPUs (AMD EPYC).", "r²SCAN single point in our DFT code (188 atoms): 120 s on 16 vCPUs (AMD EPYC)."]}